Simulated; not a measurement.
{"formula": "Rh2ZrSb", "space_group": "P6_3/mmc", "property": "plasma frequency and Fermi velocity", "method": {"name": "r²SCAN", "program": "The DFT code and BoltzTraP2 26.3.1", "known_error": "In our tests on 28 metals, its plasma frequencies missed the measured ones by 13% in the median and were mostly too high, most of all in the magnets Fe and FeSn, at 1.7 and 2.6 times the measured."}, "notes": ["BoltzTraP2 interpolated the bands from 135 irreducible k-points. The sums over the Fermi surface are at 300 K, without spin–orbit coupling. The plasma frequency is Drude's, unscreened. All electrons are taken to have one mean free path λ, which isn't calculated. Correlations that make electrons heavier are left out."], "values": {"plasma_frequency_eV": 4.07, "rms_fermi_velocity_1e5_m_per_s": 4.38, "resistivity_times_mean_free_path_1e-16_ohm_m2": 15.1, "lowest_plasma_frequency_eV": 2.35, "highest_plasma_frequency_eV": 4.71, "resistivity_times_mean_free_path_along_best_axis_1e-16_ohm_m2": 11.7, "resistivity_times_mean_free_path_along_worst_axis_1e-16_ohm_m2": 37.8}, "structure": {"cell": {"a": 4.355, "c": 8.698}, "sites": [["Rh", "4f", "1/3", "2/3", 0.589], ["Zr", "2c", "1/3", "2/3", 0.25], ["Sb", "2a", 0, 0, 0]], "relaxed_in": "r²SCAN", "starting_structure": "a calculated one from the Alexandria database"}, "ground_state": {"method": "r²SCAN", "program": "dft", "energy_above_hull_meV_per_atom": 112, "magnetic_order": "none"}, "notes_on_the_results": {"notes": ["The plasma frequency is 4.71 eV in the ab plane and 2.35 along c, with a root mean square of 4.07. On their own k-mesh, these sums have 0.59 states per eV and atom at the Fermi level.", "The resistivity times λ is 11.7 × 10⁻¹⁶ Ω m² in the ab plane and 37.8 along c, with a harmonic mean of 15.1."]}, "run_times": {"this_property": ["r²SCAN single point with band energies, 2 runs (8 atoms, 405 k-points): 17 s (bands at 64 k-points) and 24 s (bands at 135 k-points) on 4 vCPUs (Intel Xeon).", "r²SCAN single point with band energies (8 atoms, 405 k-points, bands at 320 k-points): 6 s on 16 vCPUs (AMD EPYC).", "BoltzTraP2, band interpolation and Boltzmann transport, 2 runs (8 atoms, 5 bands): 5 s (64 irreducible k-points) and 5 s (135 irreducible k-points) on 4 vCPUs (Intel Xeon).", "Together these used 5.0 vCPU-minutes."]}}